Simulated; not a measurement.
{"series": "Core levels after adsorption of the chlorosilanes on bare TiN(100)", "what_changes": "the number of Cl", "about": "These values are gathered from the members' own records, and the series may have further members that aren't given here. A pair of members is compared in the methods that have both. The methods disagree on it if two put it in opposite orders, each by more than any stated margin, and it's otherwise too close to tell if one is within that margin. Signs are counted likewise. A percentage is null where the mean size is within the margin. Agreement between methods doesn't show that they're right.", "quantities": [{"quantity": "Si 2p3/2 binding energy from the Fermi level, in eV", "methods_and_checks": ["Plane-wave PAW DFT in VASP 6.6.1, as the difference of total energies with and without a core hole, corrected on a surface for the hole's periodic images. Each functional takes the same structure, which r²SCAN+rVV10 in our DFT code relaxed, mostly from a learned potential's proposal. Each element's binding energies are tied to one measured line, so the functionals' agreement on their size shows little, and it's their changes between members that test them. The runs have a frozen core, and on our test molecules r²SCAN's 2p shifts of Al, Si, P and S were on average 6 to 7% larger than all-electron PySCF's, by up to 0.6 eV, and some metals' were off by as large a share or more. A small shift whose initial- and final-state parts nearly cancel can be off by a larger one. A member with unlike atoms of an element gives the sort that its note names. Unless the quantity names an element, that atom can be of another element from one member to the next, as the one that binds comes first. Outside metals each face has its own zero, its vacuum level, so a change of binding energy between faces includes that of their potentials, and spectra wouldn't show it as it stands. Members can differ in their site and coverage, and their own records have the known errors."], "members": [{"member": "SiH4", "note": "2p3/2 of Si in SiH4, bonded to 4 H, and to N of the surface; its sort is unchecked against measurements", "r²SCAN": 101.47, "RPBE": 101.36, "PBEsol": 101.28}, {"member": "SiH3Cl", "note": "2p3/2 of Si in SiH3Cl, bonded to 3 H and Cl, and to N of the surface; its sort is unchecked against measurements", "r²SCAN": 102.06, "RPBE": 101.93, "PBEsol": 101.85}, {"member": "SiH2Cl2", "note": "2p3/2 of Si in SiH2Cl2, bonded to 2 H and 2 Cl, and to N of the surface; its sort is unchecked against measurements", "r²SCAN": 101.93, "RPBE": 101.78, "PBEsol": 101.74}, {"member": "SiHCl3", "note": "2p3/2 of Si in SiHCl3, bonded to H and 3 Cl, and to N of the surface; its sort is unchecked against measurements", "r²SCAN": 101.94, "RPBE": 101.79, "PBEsol": 101.8}, {"member": "SiCl4", "note": "2p3/2 of Si in SiCl4, bonded to 4 Cl, and to N of the surface; its sort is unchecked against measurements", "r²SCAN": 101.97, "RPBE": 101.84, "PBEsol": 101.89}], "agreement": {"margin": 0.1, "all methods": {"on_each_member's_sign": {"agree": 5, "disagree": 0}, "on_each_pair's_order": {"agree": 5, "disagree": 0, "too_close_to_tell": 5}}, "RPBE against r²SCAN": {"on_each_member's_sign": {"agree": 5, "disagree": 0}, "on_each_pair's_order": {"agree": 6, "disagree": 0, "too_close_to_tell": 4}, "mean_difference": -0.134, "mean_absolute_difference_as_percent_of_the_mean_size": 0.1, "mean_absolute_difference_in_changes_between_members_as_percent_of_their_mean_size": 8.2}, "PBEsol against r²SCAN": {"on_each_member's_sign": {"agree": 5, "disagree": 0}, "on_each_pair's_order": {"agree": 5, "disagree": 0, "too_close_to_tell": 5}, "mean_difference": -0.162, "mean_absolute_difference_as_percent_of_the_mean_size": 0.2, "mean_absolute_difference_in_changes_between_members_as_percent_of_their_mean_size": 25.4}}}, {"quantity": "shift of the named atom's line from the free molecule's, in eV", "methods_and_checks": ["Plane-wave PAW DFT in VASP 6.6.1, as the difference of total energies with and without a core hole, corrected on a surface for the hole's periodic images. Each functional takes the same structure, which r²SCAN+rVV10 in our DFT code relaxed, mostly from a learned potential's proposal. Each element's binding energies are tied to one measured line, so the functionals' agreement on their size shows little, and it's their changes between members that test them. The runs have a frozen core, and on our test molecules r²SCAN's 2p shifts of Al, Si, P and S were on average 6 to 7% larger than all-electron PySCF's, by up to 0.6 eV, and some metals' were off by as large a share or more. A small shift whose initial- and final-state parts nearly cancel can be off by a larger one. A member with unlike atoms of an element gives the sort that its note names. Unless the quantity names an element, that atom can be of another element from one member to the next, as the one that binds comes first. Outside metals each face has its own zero, its vacuum level, so a change of binding energy between faces includes that of their potentials, and spectra wouldn't show it as it stands. Members can differ in their site and coverage, and their own records have the known errors."], "members": [{"member": "SiH4", "note": "2p3/2 of Si in SiH4, bonded to 4 H, and to N of the surface; counted from free SiH4's Si bonded to 4 H; its sort is unchecked against measurements", "r²SCAN": -2.92, "RPBE": -3.12, "PBEsol": -2.91}, {"member": "SiH3Cl", "note": "2p3/2 of Si in SiH3Cl, bonded to 3 H and Cl, and to N of the surface; counted from free SiH3Cl's Si bonded to 3 H and Cl; its sort is unchecked against measurements", "r²SCAN": -3.28, "RPBE": -3.41, "PBEsol": -3.24}, {"member": "SiH2Cl2", "note": "2p3/2 of Si in SiH2Cl2, bonded to 2 H and 2 Cl, and to N of the surface; counted from free SiH2Cl2's Si bonded to 2 H and 2 Cl; its sort is unchecked against measurements", "r²SCAN": -4.21, "RPBE": -4.29, "PBEsol": -4.09}, {"member": "SiHCl3", "note": "2p3/2 of Si in SiHCl3, bonded to H and 3 Cl, and to N of the surface; counted from free SiHCl3's Si bonded to H and 3 Cl; its sort is unchecked against measurements", "r²SCAN": -4.9, "RPBE": -4.91, "PBEsol": -4.68}, {"member": "SiCl4", "note": "2p3/2 of Si in SiCl4, bonded to 4 Cl, and to N of the surface; counted from free SiCl4's Si bonded to 4 Cl; its sort is unchecked against measurements", "r²SCAN": -5.52, "RPBE": -5.45, "PBEsol": -5.19}], "agreement": {"margin": 0.1, "all methods": {"on_each_member's_sign": {"agree": 5, "disagree": 0}, "on_each_pair's_order": {"agree": 10, "disagree": 0}}, "RPBE against r²SCAN": {"on_each_member's_sign": {"agree": 5, "disagree": 0}, "on_each_pair's_order": {"agree": 10, "disagree": 0}, "mean_difference": -0.07, "mean_absolute_difference_as_percent_of_the_mean_size": 2.4, "mean_absolute_difference_in_changes_between_members_as_percent_of_their_mean_size": 9.7}, "PBEsol against r²SCAN": {"on_each_member's_sign": {"agree": 5, "disagree": 0}, "on_each_pair's_order": {"agree": 10, "disagree": 0}, "mean_difference": 0.144, "mean_absolute_difference_as_percent_of_the_mean_size": 3.5, "mean_absolute_difference_in_changes_between_members_as_percent_of_their_mean_size": 12.0}}}, {"quantity": "shift from the substrate's own line, of a surface atom that the species has changed, in eV", "methods_and_checks": ["Plane-wave PAW DFT in VASP 6.6.1, as the difference of total energies with and without a core hole, corrected on a surface for the hole's periodic images. Each functional takes the same structure, which r²SCAN+rVV10 in our DFT code relaxed, mostly from a learned potential's proposal. Each element's binding energies are tied to one measured line, so the functionals' agreement on their size shows little, and it's their changes between members that test them. The runs have a frozen core, and on our test molecules r²SCAN's 2p shifts of Al, Si, P and S were on average 6 to 7% larger than all-electron PySCF's, by up to 0.6 eV, and some metals' were off by as large a share or more. A small shift whose initial- and final-state parts nearly cancel can be off by a larger one. A member with unlike atoms of an element gives the sort that its note names. Unless the quantity names an element, that atom can be of another element from one member to the next, as the one that binds comes first. Outside metals each face has its own zero, its vacuum level, so a change of binding energy between faces includes that of their potentials, and spectra wouldn't show it as it stands. Members can differ in their site and coverage, and their own records have the known errors."], "members": [{"member": "SiH4", "note": "1s of surface N bonded to 5 Ti, and to Si of the species; its sort is unchecked against measurements", "r²SCAN": 0.3, "RPBE": 0.26, "PBEsol": 0.24}, {"member": "SiH3Cl", "note": "1s of surface N bonded to 5 Ti, and to Si of the species; its sort is unchecked against measurements", "r²SCAN": 0.03, "RPBE": 0.02, "PBEsol": 0.0}, {"member": "SiH2Cl2", "note": "2p3/2 of surface Ti bonded to 5 N, and to Cl of the species; its sort is unchecked against measurements", "r²SCAN": -0.01, "RPBE": -0.02, "PBEsol": -0.02}, {"member": "SiHCl3", "note": "2p3/2 of surface Ti bonded to 5 N, and to Cl of the species; its sort is unchecked against measurements", "r²SCAN": 0.0, "RPBE": -0.01, "PBEsol": -0.01}, {"member": "SiCl4", "note": "2p3/2 of surface Ti bonded to 5 N, and to Cl of the species; its sort is unchecked against measurements", "r²SCAN": 0.03, "RPBE": 0.01, "PBEsol": 0.01}], "agreement": {"margin": 0.1, "all methods": {"on_each_member's_sign": {"agree": 1, "disagree": 0, "too_close_to_tell": 4}, "on_each_pair's_order": {"agree": 4, "disagree": 0, "too_close_to_tell": 6}}, "RPBE against r²SCAN": {"on_each_member's_sign": {"agree": 1, "disagree": 0, "too_close_to_tell": 4}, "on_each_pair's_order": {"agree": 4, "disagree": 0, "too_close_to_tell": 6}, "mean_difference": -0.018, "mean_absolute_difference_as_percent_of_the_mean_size": null, "mean_absolute_difference_in_changes_between_members_as_percent_of_their_mean_size": 10.8}, "PBEsol against r²SCAN": {"on_each_member's_sign": {"agree": 1, "disagree": 0, "too_close_to_tell": 4}, "on_each_pair's_order": {"agree": 4, "disagree": 0, "too_close_to_tell": 6}, "mean_difference": -0.026, "mean_absolute_difference_as_percent_of_the_mean_size": null, "mean_absolute_difference_in_changes_between_members_as_percent_of_their_mean_size": 18.5}}}, {"quantity": "Cl 2p3/2 binding energy from the Fermi level, in eV", "methods_and_checks": ["Plane-wave PAW DFT in VASP 6.6.1, as the difference of total energies with and without a core hole, corrected on a surface for the hole's periodic images. Each functional takes the same structure, which r²SCAN+rVV10 in our DFT code relaxed, mostly from a learned potential's proposal. Each element's binding energies are tied to one measured line, so the functionals' agreement on their size shows little, and it's their changes between members that test them. The runs have a frozen core, and on our test molecules r²SCAN's 2p shifts of Al, Si, P and S were on average 6 to 7% larger than all-electron PySCF's, by up to 0.6 eV, and some metals' were off by as large a share or more. A small shift whose initial- and final-state parts nearly cancel can be off by a larger one. A member with unlike atoms of an element gives the sort that its note names. Unless the quantity names an element, that atom can be of another element from one member to the next, as the one that binds comes first. Outside metals each face has its own zero, its vacuum level, so a change of binding energy between faces includes that of their potentials, and spectra wouldn't show it as it stands. Members can differ in their site and coverage, and their own records have the known errors."], "members": [{"member": "SiH3Cl", "note": "2p3/2 of Cl in SiH3Cl, bonded to Si; its own record has a doubt; its sort is unchecked against measurements. With a hole in every cell the work function is under 2 eV, so the species probably draws too many electrons.", "r²SCAN": 199.33, "RPBE": 199.3, "PBEsol": 199.2}, {"member": "SiH2Cl2", "note": "2p3/2 of Cl in SiH2Cl2, bonded to Si, and to Ti of the surface; its sort is unchecked against measurements", "r²SCAN": 199.94, "RPBE": 199.83, "PBEsol": 199.78}, {"member": "SiHCl3", "note": "2p3/2 of Cl in SiHCl3, bonded to Si, and to Ti of the surface; its sort is unchecked against measurements", "r²SCAN": 199.9, "RPBE": 199.78, "PBEsol": 199.76}, {"member": "SiCl4", "note": "2p3/2 of Cl in SiCl4, bonded to Si, and to Ti of the surface; its sort is unchecked against measurements", "r²SCAN": 199.65, "RPBE": 199.54, "PBEsol": 199.55}], "agreement": {"margin": 0.1, "all methods": {"on_each_member's_sign": {"agree": 4, "disagree": 0}, "on_each_pair's_order": {"agree": 5, "disagree": 0, "too_close_to_tell": 1}}, "RPBE against r²SCAN": {"on_each_member's_sign": {"agree": 4, "disagree": 0}, "on_each_pair's_order": {"agree": 5, "disagree": 0, "too_close_to_tell": 1}, "mean_difference": -0.0925, "mean_absolute_difference_as_percent_of_the_mean_size": 0.0, "mean_absolute_difference_in_changes_between_members_as_percent_of_their_mean_size": 13.0}, "PBEsol against r²SCAN": {"on_each_member's_sign": {"agree": 4, "disagree": 0}, "on_each_pair's_order": {"agree": 5, "disagree": 0, "too_close_to_tell": 1}, "mean_difference": -0.133, "mean_absolute_difference_as_percent_of_the_mean_size": 0.1, "mean_absolute_difference_in_changes_between_members_as_percent_of_their_mean_size": 9.1}}}]}